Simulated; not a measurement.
{"material": "amorphous Al₀.₅B₀.₅O₀.₉₁N₀.₃₉ on 4H-SiC", "family": "amorphous insulators on GaN and silicon carbide", "design": {"channel": "4H-SiC", "host": "B", "guest": "Al", "share": 0.5, "nitrogen": 0.3}, "what": "one periodic stack of amorphous Al₀.₅B₀.₅O₀.₉₁N₀.₃₉ and 4H-SiC(0001), with two interfaces", "formula": "Al27B27C120H24N24O57Si120", "method": "Quenched from the melt with the learned potential PET-MAD, and partly relaxed in r²SCAN with the channel's inner planes held. The barriers use this stack's line-up, HSE06 edges for the channel, and dielectric-dependent PBE0 edges for the vibrating glass. The channel is two mirrored halves, whose backs are capped with hydrogen and face each other across a gap.", "check_against_measurements": {"summary": "Barriers for holes were compared with 18 photoemission values from three groups, mostly of simple oxides on GaN. A change of insulator within one group's values was 0.63 eV off, against 1.03 eV for predicting no change, but among the metal oxides alone it was hardly better than predicting no change. Barriers for electrons failed the same check (1.6 eV off, no better than no change), and oxynitrides, the interface's own dipole and the other properties are unchecked.", "properties": {"barrier for holes": {"bar": "missed, with an error in a change of 0.63 eV, where 0.5 was allowed and predicting no change gives 1.03", "least_change_taken_as_resolved": "0.65 eV"}}, "failed": {"barrier for electrons": "an error in a change of 1.63 eV, against a bar of 0.50 and 1.60 for predicting no change"}}, "known_limit": "Against 12 measured cases on GaN and SiC, ten of this method's conduction edges were within about 0.8 eV, as often high as low. MgO's was about 3 eV too low, and that of an oxide of Al and Ti 1.5 eV too high. So a change in the barrier for electrons between insulators was no better than predicting none.", "caveats": ["By our own rule, a cell is partly crystallised if its cations' strongest Bragg peak is over half a perfect crystal's. Glassy ones have 0.15 to 0.4 of it, and some lie between.", "The hybrid's gaps of these glasses can miss those of real films by about 2 eV either way. Silica's is 9.9 eV against a measured 8.9 (Afanas'ev and Stesmans, 2000), and MgO's barriers on GaN are 2.3 eV for holes and 0.1 for electrons, against a measured 1.2 and 2.8 (Supardan and colleagues, 2019)."], "against_photoemission": "This very pair wasn't compared. In the check's Al₂O₃ on 4H-SiC, the insulator's conduction edge over the channel's valence edge is 0.82 eV below one group's measured value, and the barrier for holes is 0.71 eV above one group's measured value. In the check's Al₂Hf₂O₇ on 4H-SiC, the insulator's conduction edge over the channel's valence edge is 0.24 eV below one group's measured value, and the barrier for holes is 1.01 eV above one group's measured value. Nitrogen moves the valence edge, and this design may miss by another amount.", "quench_ps": 13.8, "partly_crystallised": false, "strongest_bragg_peak_of_the_cations": 0.229, "barriers_ev": {"electrons": 1.912, "holes": 1.744}, "r2scan_gap_at_one_k_point_ev": 1.743, "largest_force_left_ev_angstrom": 0.114, "structure_from_learned_potential": {"lattice_angstrom": [[9.228, 5.328, 0.0], [-9.228, 5.328, 0.0], [0.0, 0.0, 46.413]], "sites_fractional": [["Si", 0.0005, 0.507, 0.5896], ["Si", 0.1664, 0.8397, 0.5871], ["Si", 0.9991, 0.0078, 0.5897], ["Si", 0.1651, 0.3328, 0.5905], ["Si", 0.3293, 0.6686, 0.5924], ["Si", 0.3352, 0.169, 0.5897], ["Si", 0.4981, 0.5065, 0.5932], ["Si", 0.6724, 0.8417, 0.5906], ["Si", 0.4941, 0.0003, 0.5927], ["Si", 0.6666, 0.3379, 0.5927], ["Si", 0.8329, 0.6719, 0.5909], ["Si", 0.8289, 0.1675, 0.5901], ["C", 0.1666, 0.6704, 0.5762], ["C", 0.3341, 0.0041, 0.5756], ["C", 0.1687, 0.1694, 0.5765], ["C", 0.3308, 0.5026, 0.5784], ["C", 0.4993, 0.8348, 0.5791], ["C", 0.5003, 0.3393, 0.5784], ["C", 0.6651, 0.6703, 0.5781], ["C", 0.8333, 0.0052, 0.5749], ["C", 0.6624, 0.1684, 0.5784], ["C", 0.8325, 0.503, 0.5771], ["C", 0.9978, 0.8387, 0.5768], ["C", 0.9986, 0.3367, 0.5781], ["Si", 0.1668, 0.6669, 0.5358], ["Si", 0.3341, 0.0011, 0.5357], ["Si", 0.1671, 0.1669, 0.536], ["Si", 0.3332, 0.5006, 0.537], ["Si", 0.4999, 0.8336, 0.5372], ["Si", 0.5003, 0.3348, 0.537], ["Si", 0.666, 0.667, 0.5369], ["Si", 0.8331, 0.0006, 0.5354], ["Si", 0.6654, 0.1666, 0.537], ["Si", 0.8327, 0.5, 0.5365], ["Si", 0.999, 0.8342, 0.5361], ["Si", 0.9995, 0.3337, 0.5365], ["C", 0.1667, 0.5, 0.5228], ["C", 0.3333, 0.8333, 0.5228], ["C", 0.1667, 1.0, 0.5228], ["C", 0.3333, 0.3333, 0.5228], ["C", 0.5, 0.6667, 0.5228], ["C", 0.5, 0.1667, 0.5228], ["C", 0.6667, 0.5, 0.5228], ["C", 0.8333, 0.8333, 0.5228], ["C", 0.6667, 1.0, 0.5228], ["C", 0.8333, 0.3333, 0.5228], ["C", 0.0, 0.6667, 0.5228], ["C", 0.0, 0.1667, 0.5228], ["Si", 0.1667, 0.5, 0.4819], ["Si", 0.3333, 0.8333, 0.4819], ["Si", 0.1667, 1.0, 0.4819], ["Si", 0.3333, 0.3333, 0.4819], ["Si", 0.5, 0.6667, 0.4819], ["Si", 0.5, 0.1667, 0.4819], ["Si", 0.6667, 0.5, 0.4819], ["Si", 0.8333, 0.8333, 0.4819], ["Si", 0.6667, 1.0, 0.4819], ["Si", 0.8333, 0.3333, 0.4819], ["Si", 0.0, 0.6667, 0.4819], ["Si", 0.0, 0.1667, 0.4819], ["C", 0.1667, 0.6667, 0.4684], ["C", 0.3333, 0.0, 0.4684], ["C", 0.1667, 0.1667, 0.4684], ["C", 0.3333, 0.5, 0.4684], ["C", 0.5, 0.8333, 0.4684], ["C", 0.5, 0.3333, 0.4684], ["C", 0.6667, 0.6667, 0.4684], ["C", 0.8333, 0.0, 0.4684], ["C", 0.6667, 0.1667, 0.4684], ["C", 0.8333, 0.5, 0.4684], ["C", 0.0, 0.8333, 0.4684], ["C", 0.0, 0.3333, 0.4684], ["Si", 0.1667, 0.6667, 0.4277], ["Si", 0.3333, 0.0, 0.4277], ["Si", 0.1667, 0.1667, 0.4277], ["Si", 0.3333, 0.5, 0.4277], ["Si", 0.5, 0.8333, 0.4277], ["Si", 0.5, 0.3333, 0.4277], ["Si", 0.6667, 0.6667, 0.4277], ["Si", 0.8333, 0.0, 0.4277], ["Si", 0.6667, 0.1667, 0.4277], ["Si", 0.8333, 0.5, 0.4277], ["Si", 0.0, 0.8333, 0.4277], ["Si", 0.0, 0.3333, 0.4277], ["C", 1.0, 0.5, 0.4143], ["C", 0.1667, 0.8333, 0.4143], ["C", 0.0, 0.0, 0.4143], ["C", 0.1667, 0.3333, 0.4143], ["C", 0.3333, 0.6667, 0.4143], ["C", 0.3333, 0.1667, 0.4143], ["C", 0.5, 0.5, 0.4143], ["C", 0.6667, 0.8333, 0.4143], ["C", 0.5, 1.0, 0.4143], ["C", 0.6667, 0.3333, 0.4143], ["C", 0.8333, 0.6667, 0.4143], ["C", 0.8333, 0.1667, 0.4143], ["Si", 1.0, 0.5, 0.3734], ["Si", 0.1667, 0.8333, 0.3734], ["Si", 0.0, 0.0, 0.3734], ["Si", 0.1667, 0.3333, 0.3734], ["Si", 0.3333, 0.6667, 0.3734], ["Si", 0.3333, 0.1667, 0.3734], ["Si", 0.5, 0.5, 0.3734], ["Si", 0.6667, 0.8333, 0.3734], ["Si", 0.5, 1.0, 0.3734], ["Si", 0.6667, 0.3333, 0.3734], ["Si", 0.8333, 0.6667, 0.3734], ["Si", 0.8333, 0.1667, 0.3734], ["C", 0.1667, 0.6667, 0.3599], ["C", 0.3333, 0.0, 0.3599], ["C", 0.1667, 0.1667, 0.3599], ["C", 0.3333, 0.5, 0.3599], ["C", 0.5, 0.8333, 0.3599], ["C", 0.5, 0.3333, 0.3599], ["C", 0.6667, 0.6667, 0.3599], ["C", 0.8333, 0.0, 0.3599], ["C", 0.6667, 0.1667, 0.3599], ["C", 0.8333, 0.5, 0.3599], ["C", 0.0, 0.8333, 0.3599], ["C", 0.0, 0.3333, 0.3599], ["H", 0.1667, 0.6667, 0.3368], ["H", 0.3333, 0.0, 0.3368], ["H", 0.1667, 0.1667, 0.3368], ["H", 0.3333, 0.5, 0.3368], ["H", 0.5, 0.8333, 0.3368], ["H", 0.5, 0.3333, 0.3368], ["H", 0.6667, 0.6667, 0.3368], ["H", 0.8333, 0.0, 0.3368], ["H", 0.6667, 0.1667, 0.3368], ["H", 0.8333, 0.5, 0.3368], ["H", 0.0, 0.8333, 0.3368], ["H", 0.0, 0.3333, 0.3368], ["Si", 0.003, 0.4989, 0.0001], ["Si", 0.1661, 0.8403, 0.9989], ["Si", 0.0002, 0.0008, 0.9998], ["Si", 0.1631, 0.3363, 0.0017], ["Si", 0.3348, 0.6767, 0.9987], ["Si", 0.3353, 0.175, 0.0012], ["Si", 0.4953, 0.5035, 0.0017], ["Si", 0.6712, 0.8387, 0.9985], ["Si", 0.5026, 0.0045, 0.0019], ["Si", 0.6682, 0.337, 0.0015], ["Si", 0.8188, 0.6516, 0.9959], ["Si", 0.8324, 0.1661, 0.0023], ["C", 0.1667, 0.6726, 0.0123], ["C", 0.3334, 0.0044, 0.0132], ["C", 0.1672, 0.1697, 0.0139], ["C", 0.3294, 0.5062, 0.0135], ["C", 0.5032, 0.8374, 0.0131], ["C", 0.5009, 0.3377, 0.0144], ["C", 0.6663, 0.6691, 0.0123], ["C", 0.8352, 0.0015, 0.0142], ["C", 0.6668, 0.1692, 0.0144], ["C", 0.8365, 0.5018, 0.013], ["C", 0.9936, 0.8275, 0.0107], ["C", 0.9973, 0.3331, 0.0149], ["Si", 0.1666, 0.668, 0.0538], ["Si", 0.3329, 0.0004, 0.0545], ["Si", 0.1667, 0.1672, 0.0546], ["Si", 0.3327, 0.5017, 0.0543], ["Si", 0.5008, 0.8335, 0.0541], ["Si", 0.4999, 0.3339, 0.0548], ["Si", 0.6677, 0.6677, 0.0537], ["Si", 0.8337, 0.9999, 0.0545], ["Si", 0.6667, 0.1671, 0.055], ["Si", 0.8344, 0.5014, 0.054], ["Si", 0.998, 0.8308, 0.0532], ["Si", 0.9994, 0.3332, 0.0551], ["C", 0.1667, 0.5, 0.0677], ["C", 0.3333, 0.8333, 0.0677], ["C", 0.1667, 1.0, 0.0677], ["C", 0.3333, 0.3333, 0.0677], ["C", 0.5, 0.6667, 0.0677], ["C", 0.5, 0.1667, 0.0677], ["C", 0.6667, 0.5, 0.0677], ["C", 0.8333, 0.8333, 0.0677], ["C", 0.6667, 1.0, 0.0677], ["C", 0.8333, 0.3333, 0.0677], ["C", 0.0, 0.6667, 0.0677], ["C", 0.0, 0.1667, 0.0677], ["Si", 0.1667, 0.5, 0.1085], ["Si", 0.3333, 0.8333, 0.1085], ["Si", 0.1667, 1.0, 0.1085], ["Si", 0.3333, 0.3333, 0.1085], ["Si", 0.5, 0.6667, 0.1085], ["Si", 0.5, 0.1667, 0.1085], ["Si", 0.6667, 0.5, 0.1085], ["Si", 0.8333, 0.8333, 0.1085], ["Si", 0.6667, 1.0, 0.1085], ["Si", 0.8333, 0.3333, 0.1085], ["Si", 0.0, 0.6667, 0.1085], ["Si", 0.0, 0.1667, 0.1085], ["C", 0.1667, 0.6667, 0.1221], ["C", 0.3333, 0.0, 0.1221], ["C", 0.1667, 0.1667, 0.1221], ["C", 0.3333, 0.5, 0.1221], ["C", 0.5, 0.8333, 0.1221], ["C", 0.5, 0.3333, 0.1221], ["C", 0.6667, 0.6667, 0.1221], ["C", 0.8333, 0.0, 0.1221], ["C", 0.6667, 0.1667, 0.1221], ["C", 0.8333, 0.5, 0.1221], ["C", 0.0, 0.8333, 0.1221], ["C", 0.0, 0.3333, 0.1221], ["Si", 0.1667, 0.6667, 0.1628], ["Si", 0.3333, 0.0, 0.1628], ["Si", 0.1667, 0.1667, 0.1628], ["Si", 0.3333, 0.5, 0.1628], ["Si", 0.5, 0.8333, 0.1628], ["Si", 0.5, 0.3333, 0.1628], ["Si", 0.6667, 0.6667, 0.1628], ["Si", 0.8333, 0.0, 0.1628], ["Si", 0.6667, 0.1667, 0.1628], ["Si", 0.8333, 0.5, 0.1628], ["Si", 0.0, 0.8333, 0.1628], ["Si", 0.0, 0.3333, 0.1628], ["C", 1.0, 0.5, 0.1762], ["C", 0.1667, 0.8333, 0.1762], ["C", 0.0, 0.0, 0.1762], ["C", 0.1667, 0.3333, 0.1762], ["C", 0.3333, 0.6667, 0.1762], ["C", 0.3333, 0.1667, 0.1762], ["C", 0.5, 0.5, 0.1762], ["C", 0.6667, 0.8333, 0.1762], ["C", 0.5, 1.0, 0.1762], ["C", 0.6667, 0.3333, 0.1762], ["C", 0.8333, 0.6667, 0.1762], ["C", 0.8333, 0.1667, 0.1762], ["Si", 1.0, 0.5, 0.217], ["Si", 0.1667, 0.8333, 0.217], ["Si", 0.0, 0.0, 0.217], ["Si", 0.1667, 0.3333, 0.217], ["Si", 0.3333, 0.6667, 0.217], ["Si", 0.3333, 0.1667, 0.217], ["Si", 0.5, 0.5, 0.217], ["Si", 0.6667, 0.8333, 0.217], ["Si", 0.5, 1.0, 0.217], ["Si", 0.6667, 0.3333, 0.217], ["Si", 0.8333, 0.6667, 0.217], ["Si", 0.8333, 0.1667, 0.217], ["C", 0.1667, 0.6667, 0.2306], ["C", 0.3333, 0.0, 0.2306], ["C", 0.1667, 0.1667, 0.2306], ["C", 0.3333, 0.5, 0.2306], ["C", 0.5, 0.8333, 0.2306], ["C", 0.5, 0.3333, 0.2306], ["C", 0.6667, 0.6667, 0.2306], ["C", 0.8333, 0.0, 0.2306], ["C", 0.6667, 0.1667, 0.2306], ["C", 0.8333, 0.5, 0.2306], ["C", 0.0, 0.8333, 0.2306], ["C", 0.0, 0.3333, 0.2306], ["H", 0.1667, 0.6667, 0.2536], ["H", 0.3333, 0.0, 0.2536], ["H", 0.1667, 0.1667, 0.2536], ["H", 0.3333, 0.5, 0.2536], ["H", 0.5, 0.8333, 0.2536], ["H", 0.5, 0.3333, 0.2536], ["H", 0.6667, 0.6667, 0.2536], ["H", 0.8333, 0.0, 0.2536], ["H", 0.6667, 0.1667, 0.2536], ["H", 0.8333, 0.5, 0.2536], ["H", 0.0, 0.8333, 0.2536], ["H", 0.0, 0.3333, 0.2536], ["O", 0.9509, 0.8269, 0.6827], ["N", 0.7989, 0.0101, 0.7923], ["Al", 0.6043, 0.269, 0.8894], ["B", 0.4532, 0.5793, 0.8195], ["B", 0.1215, 0.514, 0.9016], ["B", 0.8398, 0.0166, 0.6288], ["B", 0.8922, 0.4669, 0.693], ["N", 0.9245, 0.5844, 0.6775], ["B", 0.5589, 0.8083, 0.8916], ["O", 0.3019, 0.2734, 0.7213], ["B", 0.4935, 0.2689, 0.7937], ["B", 0.8486, 0.336, 0.8572], ["O", 0.7534, 0.3688, 0.8665], ["O", 0.3899, 0.1265, 0.7873], ["N", 0.6734, 0.3513, 0.6298], ["N", 0.5644, 0.7327, 0.8212], ["O", 0.5212, 0.2758, 0.824], ["N", 0.5788, 0.2894, 0.7286], ["O", 0.2378, 0.707, 0.8492], ["B", 0.6397, 0.6678, 0.8363], ["Al", 0.1172, 0.2455, 0.909], ["O", 0.327, 0.1837, 0.9644], ["Al", 0.8653, 0.178, 0.7097], ["O", 0.7788, 0.1164, 0.7439], ["Al", 0.0507, 0.6197, 0.8562], ["O", 0.8248, 0.1384, 0.6255], ["O", 0.693, 0.863, 0.9638], ["B", 0.4699, 0.3653, 0.8416], ["O", 0.6988, 0.1951, 0.914], ["O", 0.4576, 0.8603, 0.6928], ["O", 0.0222, 0.482, 0.9652], ["O", 0.8143, 0.1519, 0.9661], ["B", 0.2278, 0.743, 0.7628], ["B", 0.3828, 0.5564, 0.9011], ["O", 0.0356, 0.5649, 0.8927], ["O", 0.5088, 0.0156, 0.9651], ["O", 0.4912, 0.5151, 0.6282], ["O", 0.4943, 0.3813, 0.6763], ["N", 0.3601, 0.4179, 0.9106], ["O", 0.786, 0.8059, 0.7284], ["O", 0.307, 0.0202, 0.7252], ["O", 0.1995, 0.8441, 0.7748], ["N", 0.2526, 0.0157, 0.8477], ["N", 0.0835, 0.3944, 0.9208], ["Al", 0.6716, 0.1785, 0.9509], ["Al", 0.6198, 0.9131, 0.8107], ["N", 0.8351, 0.3403, 0.7071], ["B", 0.9086, 0.7979, 0.839], ["Al", 0.5019, 0.2718, 0.649], ["O", 0.1973, 0.882, 0.9619], ["O", 0.1486, 0.3432, 0.9663], ["Al", 0.0002, 0.0594, 0.7994], ["O", 0.1197, 0.0878, 0.7669], ["B", 0.0179, 0.751, 0.679], ["B", 0.3131, 0.6994, 0.8703], ["B", 0.11, 0.9108, 0.8386], ["O", 0.4181, 0.1152, 0.6735], ["Al", 0.4169, 0.0678, 0.8265], ["B", 0.5297, 0.8, 0.6854], ["O", 0.4653, 0.9922, 0.6272], ["Al", 0.3144, 0.9851, 0.646], ["O", 0.5286, 0.0007, 0.8171], ["Al", 0.4079, 0.3533, 0.9438], ["O", 0.2459, 0.7346, 0.7342], ["O", 0.3107, 0.2924, 0.8324], ["O", 0.0041, 0.5321, 0.6261], ["N", 0.9865, 0.0364, 0.6267], ["Al", 0.2536, 0.1716, 0.8657], ["Al", 0.3959, 0.4812, 0.7278], ["B", 0.6182, 0.4195, 0.7486], ["Al", 0.349, 0.8642, 0.9482], ["N", 0.4617, 0.313, 0.8736], ["O", 0.7696, 0.7282, 0.849], ["Al", 0.1625, 0.2561, 0.7491], ["N", 0.0131, 0.7557, 0.8448], ["O", 0.1379, 0.1747, 0.6669], ["B", 0.082, 0.4096, 0.9508], ["Al", 0.0254, 0.2773, 0.844], ["N", 0.0063, 0.0059, 0.9634], ["Al", 0.2976, 0.8618, 0.7071], ["O", 0.4529, 0.8299, 0.8761], ["O", 0.9789, 0.4268, 0.8433], ["O", 0.777, 0.4715, 0.7466], ["N", 0.3137, 0.4953, 0.8074], ["N", 0.2654, 0.4504, 0.7557], ["B", 0.6894, 0.6756, 0.7328], ["Al", 0.1965, 0.3014, 0.6929], ["B", 0.7873, 0.0638, 0.7675], ["O", 0.1576, 0.308, 0.6257], ["B", 0.7307, 0.3574, 0.7272], ["O", 0.3366, 0.7104, 0.9639], ["N", 0.996, 0.9414, 0.827], ["Al", 0.4192, 0.2, 0.707], ["N", 0.6674, 0.3335, 0.9649], ["N", 0.5278, 0.5189, 0.8359], ["N", 0.2723, 0.5845, 0.8908], ["O", 0.5253, 0.6729, 0.8992], ["O", 0.8388, 0.6686, 0.6258], ["O", 0.5586, 0.3854, 0.7776], ["B", 0.4417, 0.9574, 0.8881], ["Al", 0.4872, 0.5383, 0.6656], ["B", 0.0978, 0.1747, 0.6394], ["O", 0.6771, 0.9283, 0.8986], ["O", 0.4796, 0.4932, 0.9674], ["O", 0.3028, 0.6636, 0.6275], ["O", 0.7186, 0.88, 0.6253], ["N", 0.584, 0.5411, 0.7369], ["O", 0.514, 0.0826, 0.8746], ["Al", 0.8521, 0.0097, 0.9489], ["O", 0.0524, 0.2483, 0.7185], ["Al", 0.8345, 0.5177, 0.6409], ["O", 0.1749, 0.8422, 0.6226], ["B", 0.27, 0.5365, 0.7798], ["B", 0.48, 0.3967, 0.8992], ["Al", 0.7872, 0.1138, 0.896], ["B", 0.2387, 0.3447, 0.815], ["B", 0.6822, 0.4557, 0.9484], ["O", 0.197, 0.1265, 0.9128], ["O", 0.3405, 0.1577, 0.6258], ["O", 0.3317, 0.4886, 0.691], ["N", 0.1777, 0.8059, 0.6744], ["Al", 0.2475, 0.0142, 0.7617], ["O", 0.9232, 0.1082, 0.9163], ["O", 0.769, 0.595, 0.9608], ["Al", 0.1677, 0.0332, 0.9458], ["N", 0.6024, 0.7301, 0.68], ["O", 0.3697, 0.9238, 0.9132], ["O", 0.1183, 0.2343, 0.8708], ["Al", 0.8053, 0.8592, 0.69], ["O", 0.8463, 0.2009, 0.8619], ["O", 0.8221, 0.0296, 0.6885], ["N", 0.086, 0.2515, 0.8096], ["N", 0.5852, 0.3978, 0.9208], ["Al", 0.165, 0.6882, 0.6419], ["O", 0.2479, 0.6516, 0.7815]]}, "structure_after_r2scan": {"lattice_angstrom": [[9.228, 5.328, 0.0], [-9.228, 5.328, 0.0], [0.0, 0.0, 46.413]], "sites_fractional": [["Si", 0.9994, 0.504, 0.5893], ["Si", 0.166, 0.8368, 0.5877], ["Si", 0.9979, 0.0041, 0.5895], ["Si", 0.1646, 0.3301, 0.5904], ["Si", 0.3291, 0.6654, 0.5919], ["Si", 0.3356, 0.1668, 0.5896], ["Si", 0.497, 0.5035, 0.5929], ["Si", 0.6713, 0.838, 0.5903], ["Si", 0.4949, 0.9971, 0.592], ["Si", 0.6658, 0.3334, 0.5921], ["Si", 0.8314, 0.6674, 0.5911], ["Si", 0.828, 0.1643, 0.5901], ["C", 0.1661, 0.6684, 0.5761], ["C", 0.3332, 0.0011, 0.5757], ["C", 0.1684, 0.1667, 0.5766], ["C", 0.3299, 0.4996, 0.578], ["C", 0.4989, 0.8319, 0.5786], ["C", 0.4999, 0.3369, 0.5781], ["C", 0.6648, 0.6675, 0.578], ["C", 0.8326, 0.0023, 0.5747], ["C", 0.6623, 0.1651, 0.5778], ["C", 0.8317, 0.5001, 0.5768], ["C", 0.9973, 0.8352, 0.5772], ["C", 0.998, 0.334, 0.5781], ["Si", 0.1667, 0.6667, 0.5359], ["Si", 0.3338, 0.0006, 0.5358], ["Si", 0.1672, 0.1665, 0.5361], ["Si", 0.3329, 0.5, 0.5369], ["Si", 0.4999, 0.833, 0.5371], ["Si", 0.5001, 0.3344, 0.537], ["Si", 0.666, 0.6665, 0.5369], ["Si", 0.833, 0.0002, 0.5354], ["Si", 0.6655, 0.166, 0.5368], ["Si", 0.8326, 0.4996, 0.5364], ["Si", 0.999, 0.8337, 0.5362], ["Si", 0.9993, 0.3333, 0.5366], ["C", 0.1667, 0.5, 0.5228], ["C", 0.3333, 0.8333, 0.5228], ["C", 0.1667, 1.0, 0.5228], ["C", 0.3333, 0.3333, 0.5228], ["C", 0.5, 0.6667, 0.5228], ["C", 0.5, 0.1667, 0.5228], ["C", 0.6667, 0.5, 0.5228], ["C", 0.8333, 0.8333, 0.5228], ["C", 0.6667, 1.0, 0.5228], ["C", 0.8333, 0.3333, 0.5228], ["C", 0.0, 0.6667, 0.5228], ["C", 0.0, 0.1667, 0.5228], ["Si", 0.1667, 0.5, 0.4819], ["Si", 0.3333, 0.8333, 0.4819], ["Si", 0.1667, 1.0, 0.4819], ["Si", 0.3333, 0.3333, 0.4819], ["Si", 0.5, 0.6667, 0.4819], ["Si", 0.5, 0.1667, 0.4819], ["Si", 0.6667, 0.5, 0.4819], ["Si", 0.8333, 0.8333, 0.4819], ["Si", 0.6667, 1.0, 0.4819], ["Si", 0.8333, 0.3333, 0.4819], ["Si", 0.0, 0.6667, 0.4819], ["Si", 0.0, 0.1667, 0.4819], ["C", 0.1667, 0.6667, 0.4684], ["C", 0.3333, 0.0, 0.4684], ["C", 0.1667, 0.1667, 0.4684], ["C", 0.3333, 0.5, 0.4684], ["C", 0.5, 0.8333, 0.4684], ["C", 0.5, 0.3333, 0.4684], ["C", 0.6667, 0.6667, 0.4684], ["C", 0.8333, 0.0, 0.4684], ["C", 0.6667, 0.1667, 0.4684], ["C", 0.8333, 0.5, 0.4684], ["C", 0.0, 0.8333, 0.4684], ["C", 0.0, 0.3333, 0.4684], ["Si", 0.1667, 0.6667, 0.4277], ["Si", 0.3333, 0.0, 0.4277], ["Si", 0.1667, 0.1667, 0.4277], ["Si", 0.3333, 0.5, 0.4277], ["Si", 0.5, 0.8333, 0.4277], ["Si", 0.5, 0.3333, 0.4277], ["Si", 0.6667, 0.6667, 0.4277], ["Si", 0.8333, 0.0, 0.4277], ["Si", 0.6667, 0.1667, 0.4277], ["Si", 0.8333, 0.5, 0.4277], ["Si", 0.0, 0.8333, 0.4277], ["Si", 0.0, 0.3333, 0.4277], ["C", 1.0, 0.5, 0.4143], ["C", 0.1667, 0.8333, 0.4143], ["C", 0.0, 0.0, 0.4143], ["C", 0.1667, 0.3333, 0.4143], ["C", 0.3333, 0.6667, 0.4143], ["C", 0.3333, 0.1667, 0.4143], ["C", 0.5, 0.5, 0.4143], ["C", 0.6667, 0.8333, 0.4143], ["C", 0.5, 1.0, 0.4143], ["C", 0.6667, 0.3333, 0.4143], ["C", 0.8333, 0.6667, 0.4143], ["C", 0.8333, 0.1667, 0.4143], ["Si", 1.0, 0.5, 0.3734], ["Si", 0.1667, 0.8333, 0.3734], ["Si", 0.0, 0.0, 0.3734], ["Si", 0.1667, 0.3333, 0.3734], ["Si", 0.3333, 0.6667, 0.3734], ["Si", 0.3333, 0.1667, 0.3734], ["Si", 0.5, 0.5, 0.3734], ["Si", 0.6667, 0.8333, 0.3734], ["Si", 0.5, 1.0, 0.3734], ["Si", 0.6667, 0.3333, 0.3734], ["Si", 0.8333, 0.6667, 0.3734], ["Si", 0.8333, 0.1667, 0.3734], ["C", 0.1667, 0.6667, 0.3599], ["C", 0.3333, 0.0, 0.3599], ["C", 0.1667, 0.1667, 0.3599], ["C", 0.3333, 0.5, 0.3599], ["C", 0.5, 0.8333, 0.3599], ["C", 0.5, 0.3333, 0.3599], ["C", 0.6667, 0.6667, 0.3599], ["C", 0.8333, 0.0, 0.3599], ["C", 0.6667, 0.1667, 0.3599], ["C", 0.8333, 0.5, 0.3599], ["C", 0.0, 0.8333, 0.3599], ["C", 0.0, 0.3333, 0.3599], ["H", 0.1667, 0.6667, 0.3368], ["H", 0.3333, 0.0, 0.3368], ["H", 0.1667, 0.1667, 0.3368], ["H", 0.3333, 0.5, 0.3368], ["H", 0.5, 0.8333, 0.3368], ["H", 0.5, 0.3333, 0.3368], ["H", 0.6667, 0.6667, 0.3368], ["H", 0.8333, 0.0, 0.3368], ["H", 0.6667, 0.1667, 0.3368], ["H", 0.8333, 0.5, 0.3368], ["H", 0.0, 0.8333, 0.3368], ["H", 0.0, 0.3333, 0.3368], ["Si", 0.005, 0.4947, 0.9994], ["Si", 0.1681, 0.8358, 0.9988], ["Si", 0.0032, 0.9972, 0.9997], ["Si", 0.1644, 0.3321, 0.0019], ["Si", 0.336, 0.6717, 0.9987], ["Si", 0.3364, 0.1712, 0.001], ["Si", 0.4965, 0.5005, 0.0013], ["Si", 0.6726, 0.8351, 0.9983], ["Si", 0.5032, 0.0003, 0.0016], ["Si", 0.6708, 0.3327, 0.0012], ["Si", 0.8202, 0.6475, 0.9957], ["Si", 0.8344, 0.1625, 0.0022], ["C", 0.1676, 0.6686, 0.0121], ["C", 0.3346, 0.0012, 0.013], ["C", 0.1691, 0.1665, 0.0141], ["C", 0.3309, 0.5025, 0.0137], ["C", 0.5042, 0.8339, 0.0131], ["C", 0.5027, 0.3346, 0.014], ["C", 0.6674, 0.6657, 0.0122], ["C", 0.8371, 0.9983, 0.0142], ["C", 0.6678, 0.1649, 0.0144], ["C", 0.8384, 0.4983, 0.0129], ["C", 0.9955, 0.8238, 0.0108], ["C", 0.9983, 0.3298, 0.015], ["Si", 0.1663, 0.6672, 0.0536], ["Si", 0.3332, 0.0, 0.0543], ["Si", 0.1669, 0.1667, 0.0545], ["Si", 0.3328, 0.5012, 0.0543], ["Si", 0.501, 0.833, 0.054], ["Si", 0.5002, 0.3334, 0.0545], ["Si", 0.6677, 0.6671, 0.0535], ["Si", 0.8341, 0.9995, 0.0544], ["Si", 0.6668, 0.1663, 0.0549], ["Si", 0.835, 0.5007, 0.0538], ["Si", 0.9982, 0.8299, 0.0531], ["Si", 0.9993, 0.3326, 0.055], ["C", 0.1667, 0.5, 0.0677], ["C", 0.3333, 0.8333, 0.0677], ["C", 0.1667, 1.0, 0.0677], ["C", 0.3333, 0.3333, 0.0677], ["C", 0.5, 0.6667, 0.0677], ["C", 0.5, 0.1667, 0.0677], ["C", 0.6667, 0.5, 0.0677], ["C", 0.8333, 0.8333, 0.0677], ["C", 0.6667, 1.0, 0.0677], ["C", 0.8333, 0.3333, 0.0677], ["C", 0.0, 0.6667, 0.0677], ["C", 0.0, 0.1667, 0.0677], ["Si", 0.1667, 0.5, 0.1085], ["Si", 0.3333, 0.8333, 0.1085], ["Si", 0.1667, 1.0, 0.1085], ["Si", 0.3333, 0.3333, 0.1085], ["Si", 0.5, 0.6667, 0.1085], ["Si", 0.5, 0.1667, 0.1085], ["Si", 0.6667, 0.5, 0.1085], ["Si", 0.8333, 0.8333, 0.1085], ["Si", 0.6667, 1.0, 0.1085], ["Si", 0.8333, 0.3333, 0.1085], ["Si", 0.0, 0.6667, 0.1085], ["Si", 0.0, 0.1667, 0.1085], ["C", 0.1667, 0.6667, 0.1221], ["C", 0.3333, 0.0, 0.1221], ["C", 0.1667, 0.1667, 0.1221], ["C", 0.3333, 0.5, 0.1221], ["C", 0.5, 0.8333, 0.1221], ["C", 0.5, 0.3333, 0.1221], ["C", 0.6667, 0.6667, 0.1221], ["C", 0.8333, 0.0, 0.1221], ["C", 0.6667, 0.1667, 0.1221], ["C", 0.8333, 0.5, 0.1221], ["C", 0.0, 0.8333, 0.1221], ["C", 0.0, 0.3333, 0.1221], ["Si", 0.1667, 0.6667, 0.1628], ["Si", 0.3333, 0.0, 0.1628], ["Si", 0.1667, 0.1667, 0.1628], ["Si", 0.3333, 0.5, 0.1628], ["Si", 0.5, 0.8333, 0.1628], ["Si", 0.5, 0.3333, 0.1628], ["Si", 0.6667, 0.6667, 0.1628], ["Si", 0.8333, 0.0, 0.1628], ["Si", 0.6667, 0.1667, 0.1628], ["Si", 0.8333, 0.5, 0.1628], ["Si", 0.0, 0.8333, 0.1628], ["Si", 0.0, 0.3333, 0.1628], ["C", 1.0, 0.5, 0.1762], ["C", 0.1667, 0.8333, 0.1762], ["C", 0.0, 0.0, 0.1762], ["C", 0.1667, 0.3333, 0.1762], ["C", 0.3333, 0.6667, 0.1762], ["C", 0.3333, 0.1667, 0.1762], ["C", 0.5, 0.5, 0.1762], ["C", 0.6667, 0.8333, 0.1762], ["C", 0.5, 1.0, 0.1762], ["C", 0.6667, 0.3333, 0.1762], ["C", 0.8333, 0.6667, 0.1762], ["C", 0.8333, 0.1667, 0.1762], ["Si", 1.0, 0.5, 0.217], ["Si", 0.1667, 0.8333, 0.217], ["Si", 0.0, 0.0, 0.217], ["Si", 0.1667, 0.3333, 0.217], ["Si", 0.3333, 0.6667, 0.217], ["Si", 0.3333, 0.1667, 0.217], ["Si", 0.5, 0.5, 0.217], ["Si", 0.6667, 0.8333, 0.217], ["Si", 0.5, 1.0, 0.217], ["Si", 0.6667, 0.3333, 0.217], ["Si", 0.8333, 0.6667, 0.217], ["Si", 0.8333, 0.1667, 0.217], ["C", 0.1667, 0.6667, 0.2306], ["C", 0.3333, 0.0, 0.2306], ["C", 0.1667, 0.1667, 0.2306], ["C", 0.3333, 0.5, 0.2306], ["C", 0.5, 0.8333, 0.2306], ["C", 0.5, 0.3333, 0.2306], ["C", 0.6667, 0.6667, 0.2306], ["C", 0.8333, 0.0, 0.2306], ["C", 0.6667, 0.1667, 0.2306], ["C", 0.8333, 0.5, 0.2306], ["C", 0.0, 0.8333, 0.2306], ["C", 0.0, 0.3333, 0.2306], ["H", 0.1667, 0.6667, 0.2536], ["H", 0.3333, 0.0, 0.2536], ["H", 0.1667, 0.1667, 0.2536], ["H", 0.3333, 0.5, 0.2536], ["H", 0.5, 0.8333, 0.2536], ["H", 0.5, 0.3333, 0.2536], ["H", 0.6667, 0.6667, 0.2536], ["H", 0.8333, 0.0, 0.2536], ["H", 0.6667, 0.1667, 0.2536], ["H", 0.8333, 0.5, 0.2536], ["H", 0.0, 0.8333, 0.2536], ["H", 0.0, 0.3333, 0.2536], ["O", 0.949, 0.8039, 0.6843], ["N", 0.8038, 0.9787, 0.7927], ["Al", 0.6074, 0.2391, 0.8877], ["B", 0.4605, 0.5462, 0.8208], ["B", 0.1294, 0.4963, 0.9013], ["B", 0.8372, 0.0112, 0.6288], ["B", 0.8901, 0.4415, 0.6929], ["N", 0.9145, 0.5588, 0.6781], ["B", 0.5667, 0.781, 0.8908], ["O", 0.3082, 0.2443, 0.7211], ["B", 0.4986, 0.2336, 0.7948], ["B", 0.8553, 0.3108, 0.857], ["O", 0.7606, 0.3442, 0.8665], ["O", 0.3944, 0.0921, 0.7883], ["N", 0.6738, 0.3417, 0.6288], ["N", 0.5733, 0.6996, 0.8222], ["O", 0.525, 0.2401, 0.8254], ["N", 0.5834, 0.2603, 0.7288], ["O", 0.2492, 0.6808, 0.8477], ["B", 0.646, 0.6316, 0.8373], ["Al", 0.1255, 0.2307, 0.9086], ["O", 0.3295, 0.1775, 0.964], ["Al", 0.8718, 0.1562, 0.7115], ["O", 0.7838, 0.0983, 0.7459], ["Al", 0.0624, 0.5945, 0.8551], ["O", 0.8211, 0.1325, 0.6254], ["O", 0.6965, 0.8581, 0.9637], ["B", 0.4723, 0.3301, 0.8425], ["O", 0.6946, 0.1664, 0.9134], ["O", 0.4583, 0.8428, 0.6933], ["O", 0.0258, 0.4746, 0.9646], ["O", 0.8178, 0.1457, 0.966], ["B", 0.2326, 0.7081, 0.7636], ["B", 0.3873, 0.5303, 0.9005], ["O", 0.0493, 0.5537, 0.8922], ["O", 0.5096, 0.0085, 0.9648], ["O", 0.4876, 0.5112, 0.6276], ["O", 0.5211, 0.3881, 0.6754], ["N", 0.3594, 0.3898, 0.9102], ["O", 0.7845, 0.7795, 0.7304], ["O", 0.308, 0.9843, 0.7267], ["O", 0.2014, 0.8072, 0.7756], ["N", 0.2566, 0.9831, 0.8491], ["N", 0.0873, 0.3782, 0.9209], ["Al", 0.6743, 0.1681, 0.9505], ["Al", 0.6254, 0.8787, 0.8114], ["N", 0.8393, 0.315, 0.7069], ["B", 0.9155, 0.7662, 0.8386], ["Al", 0.5078, 0.2662, 0.6497], ["O", 0.2014, 0.8739, 0.9615], ["O", 0.1484, 0.3327, 0.9667], ["Al", 0.0047, 0.0291, 0.7999], ["O", 0.1264, 0.0558, 0.7677], ["B", 0.0136, 0.7251, 0.6808], ["B", 0.321, 0.6727, 0.8694], ["B", 0.1154, 0.8819, 0.8389], ["O", 0.4142, 0.1056, 0.6736], ["Al", 0.4249, 0.034, 0.8291], ["B", 0.5337, 0.7849, 0.6865], ["O", 0.4684, 0.9877, 0.6265], ["Al", 0.3205, 0.9834, 0.6447], ["O", 0.5317, 0.9642, 0.8172], ["Al", 0.4203, 0.3494, 0.9444], ["O", 0.2465, 0.6984, 0.7348], ["O", 0.3144, 0.2571, 0.833], ["O", 0.0024, 0.5287, 0.6256], ["N", 0.9843, 0.0338, 0.6262], ["Al", 0.2519, 0.1378, 0.8667], ["Al", 0.4056, 0.453, 0.7281], ["B", 0.6245, 0.3882, 0.7498], ["Al", 0.3528, 0.8541, 0.9477], ["N", 0.4628, 0.2794, 0.8747], ["O", 0.7777, 0.6909, 0.8492], ["Al", 0.1708, 0.2259, 0.7503], ["N", 0.0217, 0.725, 0.8424], ["O", 0.1391, 0.1663, 0.6661], ["B", 0.083, 0.3977, 0.9505], ["Al", 0.03, 0.2493, 0.8433], ["N", 0.0115, 0.9991, 0.9635], ["Al", 0.2912, 0.8243, 0.7078], ["O", 0.4589, 0.8035, 0.8762], ["O", 0.9872, 0.4009, 0.8435], ["O", 0.7836, 0.4405, 0.7475], ["N", 0.3226, 0.4631, 0.808], ["N", 0.2757, 0.4198, 0.7563], ["B", 0.6956, 0.6469, 0.7353], ["Al", 0.2006, 0.2789, 0.6942], ["B", 0.7923, 0.0403, 0.7688], ["O", 0.157, 0.3037, 0.6256], ["B", 0.7355, 0.3287, 0.7277], ["O", 0.3386, 0.7017, 0.9639], ["N", 0.0009, 0.9141, 0.8281], ["Al", 0.4177, 0.1599, 0.7098], ["N", 0.6752, 0.3257, 0.9646], ["N", 0.5323, 0.4838, 0.8373], ["N", 0.2782, 0.558, 0.8897], ["O", 0.531, 0.6445, 0.8981], ["O", 0.8356, 0.6595, 0.6258], ["O", 0.5671, 0.3508, 0.779], ["B", 0.4468, 0.9307, 0.8868], ["Al", 0.4907, 0.5274, 0.6654], ["B", 0.0964, 0.1697, 0.6391], ["O", 0.6875, 0.9009, 0.8967], ["O", 0.4806, 0.491, 0.967], ["O", 0.3026, 0.6587, 0.6268], ["O", 0.7168, 0.8748, 0.6248], ["N", 0.5917, 0.5109, 0.7387], ["O", 0.5208, 0.0538, 0.872], ["Al", 0.8576, 0.0029, 0.9492], ["O", 0.0577, 0.2197, 0.7204], ["Al", 0.8295, 0.5077, 0.6411], ["O", 0.1764, 0.8388, 0.6235], ["B", 0.2805, 0.5047, 0.7804], ["B", 0.4827, 0.3693, 0.8994], ["Al", 0.788, 0.0875, 0.8951], ["B", 0.246, 0.313, 0.8156], ["B", 0.6895, 0.4471, 0.9479], ["O", 0.1927, 0.0975, 0.9112], ["O", 0.3454, 0.1546, 0.6257], ["O", 0.337, 0.4653, 0.6922], ["N", 0.1707, 0.7765, 0.6759], ["Al", 0.2509, 0.9788, 0.7636], ["O", 0.9267, 0.0953, 0.9163], ["O", 0.7724, 0.5876, 0.9608], ["Al", 0.1702, 0.0213, 0.9455], ["N", 0.6054, 0.7145, 0.6809], ["O", 0.3785, 0.9058, 0.9122], ["O", 0.123, 0.2124, 0.8706], ["Al", 0.8055, 0.8366, 0.692], ["O", 0.8486, 0.1733, 0.861], ["O", 0.8221, 0.0066, 0.6904], ["N", 0.093, 0.2226, 0.8092], ["N", 0.5918, 0.3874, 0.9212], ["Al", 0.1646, 0.6796, 0.6417], ["O", 0.2589, 0.6206, 0.7822]]}, "definitions": "The barrier for holes is the channel's valence edge less the insulator's, and that for electrons is the insulator's conduction edge less the channel's. By our own rule, the glass's valence edge passes over one filled level for every 20 anions, which in oxides usually puts it 0.2 to 0.7 eV under the highest, and with nitrogen can put it further. Its conduction edge passes over up to as many empty levels that are spread over fewer than ten atoms.", "run_times": ["r²SCAN and HSE06 on the channel's crystal (8 atoms): 8 s on 16 vCPUs (Intel Xeon).", "melt, quench and vibrations of the glass with PET-MAD, 6 runs (134 atoms): 3,518 to 6,356 s each on 4 vCPUs (AMD EPYC).", "r²SCAN relaxation of the glass in the DFT code, 6 runs (134 atoms): 129 to 418 s each on 16 vCPUs (AMD EPYC, Intel Xeon).", "levels of the glass in the DFT code, once with HSE06 and twice with dielectric-dependent PBE0, 6 runs (134 atoms): 173 to 423 s each on 16 vCPUs (AMD EPYC, Intel Xeon).", "melt and quench of the insulator on the channel with PET-MAD, 10 runs (303 atoms): 1,075 to 1,946 s each on 16 vCPUs (AMD EPYC, Intel Xeon).", "r²SCAN relaxation of the stack in the DFT code, 10 runs (399 atoms): 224 to 490 s each on 16 vCPUs (Intel Xeon)."]}